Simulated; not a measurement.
{"formula": "ScTiCoRu", "space_group": "F-43m", "property": "relaxed structure and formation energy", "method": {"name": "r²SCAN", "program": "dft", "known_error": "On magnetic metals in our tests, it missed measured formation enthalpies by 0.08 eV per atom and volumes by 2% on average. Its competing phases and elements may have used any of our builds. Put on one zero, their energies agreed within 0.13 meV per atom in nine of ten, but about one magnetic run in fifty ended in another state."}, "notes": ["A learned potential took the relaxation's first steps, and DFT finished it. No distortion of lower symmetry was looked for, except any that an order of spins or orbitals brings, so the crystal may be unstable against one.", "The hull is built from a list of measured and predicted phases of these elements, in the same method. Most of those were relaxed by a learned potential and then loosely by DFT, which in a few left the potential's cell as it was.", "In our tests the cohesive energies of 22 transition metals missed by 0.4 eV per atom on average, and a compound carries its elements' errors in proportion.", "The states at the Fermi level are averaged over about 0.1 eV.", "Our list of phases has no other structure of this formula, so none was compared.", "r²SCAN puts the magnetic metals Cr, Fe and Co too low in energy beside many of their compounds, so one that has been made can seem unstable, most of all where that element is among its competing phases. In our tests, the formation energies of CoSb, Co₂P, Zr₂Co, HfCo₂, FeGe, FeSi and Cr₃Si lay about 0.1 to 0.2 eV per atom above measured ones, but those of Pt's alloys with Cr or Fe (CrPt₃, FePt, FePt₃ and Fe₃Pt) lay about as far below.", "r²SCAN can give a metal moments that are too large, or that the real one lacks, and can choose the wrong order."], "structure": {"cell": {"a": 6.186}, "sites": [["Sc", "4a", 0, 0, 0], ["Ti", "4b", 0.5, 0.5, 0.5], ["Co", "4c", 0.25, 0.25, 0.25], ["Ru", "4d", 0.75, 0.75, 0.75]], "relaxed_in": "r²SCAN", "before_relaxation": {"source": "a calculated one from the Alexandria database", "space_group": "F-43m", "cell": {"a": 6.191}, "sites": [["Sc", "4a", 0, 0, 0], ["Ti", "4b", 0.5, 0.5, 0.5], ["Co", "4c", 0.25, 0.25, 0.25], ["Ru", "4d", 0.75, 0.75, 0.75]]}}, "values": {"formation_energy_eV_per_atom": -0.519, "energy_above_hull_meV_per_atom": 48, "cohesive_energy_eV_per_atom": 5.45, "band_gap_eV": 0.0, "states_at_fermi_level_per_eV_per_atom": 0.33, "unenhanced_sommerfeld_coefficient_mJ_per_K2_per_mol_of_atoms": 0.77, "density_g_per_cm3": 7.1, "volume_Å3_per_atom": 14.79, "magnetic_order": "antiferromagnetic", "kind_of_order_is_decided_in_this_method": true, "net_moment_μB_per_formula_unit": 0.0, "dimensions_of_bonding": 3, "is_polar": false, "nearest_neighbours_Å": {"Sc–Co": 2.68, "Sc–Ru": 2.68, "Ti–Co": 2.68}, "neighbours": {"Sc": "4 Co at 2.68 Å, 4 Ru at 2.68 Å and 6 Ti at 3.09 Å", "Ti": "4 Co at 2.68 Å, 4 Ru at 2.68 Å and 6 Sc at 3.09 Å", "Co": "4 Sc at 2.68 Å, 4 Ti at 2.68 Å and 6 Ru at 3.09 Å", "Ru": "4 Sc at 2.68 Å, 4 Ti at 2.68 Å and 6 Co at 3.09 Å"}, "lowest_mixture_of_other_formulas": [{"formula": "ScCo", "space_group": "Pm-3m", "share_of_atoms": 0.5, "formation_energy_eV_per_atom": -0.295, "structure_is_from": "the Materials Project"}, {"formula": "TiRu", "space_group": "Pm-3m", "share_of_atoms": 0.5, "formation_energy_eV_per_atom": -0.839, "structure_is_from": "the Materials Project"}], "energy_above_that_mixture_meV_per_atom": 48}, "notes_on_the_results": {"notes": ["The formation energy is relative to hcp Sc (ferromagnetic in r²SCAN, unlike the real metal; the moments lower that metal by about 40 meV per Sc atom), ω-Ti (lower in r²SCAN than its usual form), ferromagnetic fcc Co (lower in r²SCAN than its usual form) and hcp Ru."]}, "run_times": {"relaxation_and_ground_state": ["The learned potential PET-OMat, first guess at the structure, which DFT may not use (4 atoms): 8 s on 4 vCPUs (AMD EPYC).", "r²SCAN single point, 2 runs (4 atoms, spin-polarised): 18 s (8×8×8 k-mesh, light settings) and 23 s (6×6×6 k-mesh) on 4 vCPUs (Intel Xeon).", "r²SCAN relaxation (4 atoms, 9×9×9 k-mesh, spin-polarised, 5 steps): 17 s on 4 vCPUs (Intel Xeon).", "r²SCAN relaxation, 3 runs (spin-polarised): from 12 s (4 atoms, 16×16×16 k-mesh, 2 steps) to 65 s (8 atoms, 2,048 k-points, 4 steps) on 16 vCPUs (Intel Xeon), summing to 90 s.", "r²SCAN single point, 6 runs (light settings): from 5 s (4 atoms, 8×8×8 k-mesh) to 42 s (16 atoms, 128 k-points, spin-polarised) on 4 vCPUs (Intel Xeon), summing to 1.8 min.", "r²SCAN single point (8 atoms, 2,048 k-points, spin-polarised): 18 s on 16 vCPUs (AMD EPYC).", "r²SCAN single point with band energies (8 atoms, 2,048 k-points, bands at 186 k-points, spin-polarised): 33 s on 16 vCPUs (AMD EPYC).", "Together these used 49 vCPU-minutes."]}}